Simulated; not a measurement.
{"property": "capture of carriers at a defect's level", "host": "wurtzite ZnO", "formula": "ZnO", "space_group": "P6_3mc", "defect": "Pd on a site of Zn", "symbol": "Pd_Zn", "level": "(+1/0)", "series": ["Capture at the levels of Pd_Zn in wurtzite ZnO", "Capture at the (+1/0) level of Pd_Zn in wurtzite ZnO, alone and with a neighbouring defect", "Capture at the (+1/0) level of defects on a site of Zn in wurtzite ZnO", "Capture at the (+1/0) level of Pd on a cation's site, in several hosts"], "method": "Every value is calculated by DFT, and not measured, in our plane-wave PAW DFT code. Each is under its method's name: the screened hybrid HSE06; DD-r²SCAN, which is r²SCAN with a share of 1/ε∞ = 0.229 of unscreened exact exchange; the middle-range hybrid HISS; or plain r²SCAN, whose gap is too narrow. The cell has 140 sites, on r²SCAN's lattice, with one mean-value k-point and smooth cutoffs centred on 510 eV (HSE06 and HISS) and 540 eV (DD-r²SCAN and r²SCAN). Each charge's start came from a search of many sites, shapes and spins in r²SCAN and HSE06. HSE06 relaxed those starts. To find two states that a downhill path joins, one charge's structure is then given the other charge and relaxed. Each method relaxed both states at those spins, and followed each along the line through the minima, with closed shells kept unpolarised. Lower electronic states were searched for at both minima's structures, and not at the other points. The points take a looser SCF tolerance than the default, which moved a test's energy by under 0.2 meV. Where the carrier leaves its orbital on the defect, the difference of the two curves is extended as a straight line. Levels have Kumagai and Oba's correction (Phys. Rev. B 89, 195205), and count from that method's own band edges. The ions beyond the cell are added, as a second vibration that a point charge displaces, to the relaxation energies, Huang–Rhys factors, light, barriers and cross-sections. Cross-sections follow Alkauskas, Yan and Van de Walle (Phys. Rev. B 90, 075202), on each method's anharmonic curves. All take HSE06's electron–phonon coupling with the bands within 26 meV of the edge, uncorrected for the cell's charge, and a point charge's Sommerfeld factor at HSE06's harmonic mean mass. That analysis is by our own code. There is no spin–orbit coupling, dispersion term, vibrational entropy or narrowing of the gap by vibrations.", "lab_check": {"result": "This kind missed most of the marks that were set before it was compared with measurements. Only its levels passed. The figures are HSE06's, mostly for Si, Ge and GaN, and no gate oxide or silicon nitride was checked.", "levels": "Passed in HSE06 and DD-r²SCAN, and missed in the other two. 55 of 57 were found, and missed by 0.13 eV on average (10% of the gap), and by up to 0.67. DD-r²SCAN's missed by 0.13, HISS's by 0.18 and r²SCAN's by 0.28. Differences within a host missed by 0.14 eV, which is 90% of their mean size, though those over 0.2 eV had the right sign in 93% of pairs. The only three in oxides (Ga₂O₃ and ZnO) were all about 0.4 eV too shallow (34 to 71% of their depth). HSE06's gaps of GaN and AlN are 8% too narrow, and the other hybrids' 5 to 16% too wide. Oxides' gaps may be further off.", "relaxation_energies": "Missed. 20 were too large by 0.17 eV on average (53% of the measured mean), as an offset and not a factor, and the other hybrids' were larger still. In GaN about 0.07 eV of that comes from how the measured ones are defined. Changes within a host were good to 28%, and those over 0.1 eV had the right sign in 96% of pairs. Ten phonon energies were 37% too low, largely as they leave out the ions beyond the cell.", "light": "Missed. All 16 energies were too low, by 0.45 eV on average (17%; DD-r²SCAN's missed by 12% and HISS's by 11%) and by up to 1.3 in ZnO, though changes over 0.2 eV within a host all had the right sign. Ten widths in GaN were within 11% on average, but their order was unreliable.", "cross_sections": "Missed badly. 30 of 44 got a value. The 16 that release under three times their relaxation energy were off by a median factor of 10, and by up to 10⁵. The other 14 were off by a median factor of about 6,000, and by up to 10¹⁰ or more, nearly all too low, as were all 7 at attractive centres.", "barriers": "Missed. The cross-sections' own had a value for only 11, which missed by 0.02 eV on average, or as much as their size. Of the 16 classical barriers on the curves, 8 were under 0.1 eV, and the rest were 0.12 to 2.3 eV. So a high barrier or a small cross-section here doesn't show that the real capture is slow."}, "known_error": "A random sample, of 69 levels of 25 defects, was repeated in HSE06 in a cell about twice as large, at one k-point. In gaps over 2 eV the levels moved by 0.3% of the gap on average, the relaxation energies by 1.5% of their mean and the barriers by 5% of theirs. In narrower gaps those were 1.3%, 7% and 27%, the last mostly in a few cases. Cross-sections typically moved under twofold, but at worst by over 10⁵ (in Ge). By the later, fuller set of those repeats, about one in nine distances between the minima, and one in seven Huang–Rhys factors, moved by 10% or more. Searching 26 crossings in all coordinates changed their barriers by about 20% of their mean, and lowered 5 by over 0.1 eV. In a small cell, VASP's HSE06 repeated 172 sums of the two relaxation energies to 0.3% of their mean in the wider gaps, and to 0.5% in the narrower. In one more it ended in another electronic state, and was 55% higher. A barrier that rests on an extended curve is rough. Searching 47 defects again, with three times the random moves, found a state that was over 0.1 eV lower at 5 of their 154 stable charges (3%), all in oxides.", "definitions": "Q is the mass-weighted distance along the straight line from the higher charge's minimum (x = 0) to the lower's (x = 1). A charge's relaxation energy is its energy at the other's structure above its own minimum. Its phonon energy is from the cell's curvature along Q about that minimum, and its Huang–Rhys factor counts the phonons in its relaxation. A barrier on the curves is the least classical energy at which the two states meet, with the carrier at its band's edge. Tunnelling or a crossing off the line can make a real activation energy far lower, and a repulsive centre's field adds to it. Marcus's is (released − λ)²/4λ, for the mean relaxation energy λ, where the two are within twofold. A capture is inverted if it releases more than the final charge's relaxation energy. Light's energies are vertical ones, between the level and that band's edge. They're given where they lie in the gap and both charges keep the carrier on the defect, and don't show that it glows. A width is at half height, for a Gaussian. It takes one vibration along the line for all those in the cell, and so is narrower than they would give wherever soft and stiff ones both take part. A cross-section is for direct capture by many phonons alone, into one final structure, and is the coefficient over √(3kT/m), with the density-of-states mass. It leaves out capture through excited or hydrogen-like states, other vibrations, Auger capture and light, so a real one can be far larger. The carrier is taken to be in its band, though many oxides trap holes by themselves. A host's atom between the sites, with an empty site beside it, has sometimes just swung aside by about 1 Å, with its bonds whole. A small v is a vacancy.", "band_gap_eV": {"HSE06": 2.54, "DD-r²SCAN": 3.35, "HISS": 3.46, "r²SCAN": 1.26}, "level_above_valence_band_eV": {"HSE06": 1.16, "DD-r²SCAN": 1.49, "HISS": 1.37, "r²SCAN": 0.51}, "distance_between_the_minima_u½Å": {"HSE06": 2.82, "DD-r²SCAN": 2.72, "HISS": 2.36, "r²SCAN": 3.35}, "longest_move_of_an_atom_Å": {"HSE06": 0.21, "DD-r²SCAN": 0.21, "HISS": 0.2, "r²SCAN": 0.22}, "part_of_each_relaxation_energy_from_ions_beyond_the_cell_eV": 0.21, "states": [{"charge": 1, "net_spin_μB": 3, "structure_in_HSE06": "One Pd lies on a 4-fold site of Zn, with 4 O at 2.03 to 2.06 Å.", "relaxation_energy_eV": {"HSE06": 0.76, "DD-r²SCAN": 0.79, "HISS": 0.85, "r²SCAN": 0.59}, "phonon_energy_meV": {"HSE06": 25, "DD-r²SCAN": 26, "HISS": 32, "r²SCAN": 17}, "Huang_Rhys_factor": {"HSE06": 26.0, "DD-r²SCAN": 25.0, "HISS": 23.0, "r²SCAN": 25.0}}, {"charge": 0, "net_spin_μB": 2, "structure_in_HSE06": "One Pd lies on a 4-fold site of Zn, with 4 O at 2.12 to 2.14 Å.", "relaxation_energy_eV": {"HSE06": 0.82, "DD-r²SCAN": 0.86, "HISS": 0.92, "r²SCAN": 0.66}, "phonon_energy_meV": {"HSE06": 25, "DD-r²SCAN": 27, "HISS": 32, "r²SCAN": 19}, "Huang_Rhys_factor": {"HSE06": 27.0, "DD-r²SCAN": 27.0, "HISS": 25.0, "r²SCAN": 26.0}}], "electron_capture": {"reaction": "Pd_Zn(+1) + e⁻ → Pd_Zn(0)", "centre": "attractive", "energy_released_eV": {"HSE06": 1.38, "DD-r²SCAN": 1.86, "HISS": 2.09, "r²SCAN": 0.75}, "barrier_rests_on_an_extended_curve_in": "HSE06, DD-r²SCAN, HISS and r²SCAN", "barrier_on_the_curves_eV": {"r²SCAN": 0.0}, "Marcus's_barrier_eV": {"HSE06": 0.11, "DD-r²SCAN": 0.32, "HISS": 0.41, "r²SCAN": 0.01}, "emitted_light_eV": {"HSE06": 0.57, "DD-r²SCAN": 1.0, "HISS": 1.17, "r²SCAN": 0.09}, "its_width_at_0_K_eV": {"HSE06": 0.39, "DD-r²SCAN": 0.41, "HISS": 0.45}, "absorbed_light_that_frees_the_carrier_eV": {"HSE06": 2.15, "DD-r²SCAN": 2.65, "HISS": 2.94}, "doubts_on_the_cross_section": "The coupling along the line is very weak, as it is where symmetry forbids it, so other vibrations, or a band just past the edge, may carry the capture. An attractive centre often captures much faster through its hydrogen-like states.", "direct_multiphonon_cross_section_at_300_K_cm²": {"HSE06": 7.7e-18, "DD-r²SCAN": 4.4e-20, "HISS": 6.2e-21, "r²SCAN": 1.9e-16}, "its_range_among_the_hybrids_in_decades": 3.1, "in_HSE06": {"coupling_eV_per_u½Å": 0.0012, "coupling_taken_at": "Pd_Zn(0)", "Sommerfeld_factor_at_300_K": 8.9, "coefficient_at_300_K_cm³_per_s": 1.8e-10, "cross_section_cm²": {"150 K": 5.8e-18, "450 K": 1e-17}, "its_activation_energy_near_300_K_eV": 0.02}}, "hole_capture": {"reaction": "Pd_Zn(0) + h⁺ → Pd_Zn(+1)", "centre": "neutral", "energy_released_eV": {"HSE06": 1.16, "DD-r²SCAN": 1.49, "HISS": 1.37, "r²SCAN": 0.51}, "barrier_on_the_curves_eV": {"HSE06": 0.06, "r²SCAN": 0.0}, "Marcus's_barrier_eV": {"HSE06": 0.04, "DD-r²SCAN": 0.13, "HISS": 0.07, "r²SCAN": 0.01}, "emitted_light_eV": {"HSE06": 0.4, "DD-r²SCAN": 0.69, "HISS": 0.52}, "its_width_at_0_K_eV": {"DD-r²SCAN": 0.39}, "absorbed_light_that_frees_the_carrier_eV": {"HSE06": 1.98, "DD-r²SCAN": 2.35, "HISS": 2.29, "r²SCAN": 1.17}, "direct_multiphonon_cross_section_at_300_K_cm²": {"HSE06": 9e-16, "DD-r²SCAN": 7.4e-17, "HISS": 3.4e-16}, "its_range_among_the_hybrids_in_decades": 1.1, "in_HSE06": {"coupling_eV_per_u½Å": 0.06, "coupling_taken_at": "Pd_Zn(0)", "Sommerfeld_factor_at_300_K": 1.0, "coefficient_at_300_K_cm³_per_s": 8.1e-09, "cross_section_cm²": {"150 K": 5.6e-16, "450 K": 1.2e-15}, "its_activation_energy_near_300_K_eV": 0.02}}, "agreement_between_methods": {"the_level_lies": {"in the gap's lower half": "HSE06, DD-r²SCAN, HISS and r²SCAN"}, "the_lower_barrier_on_the_curves_is": {"neither, within 0.05 eV or both too high": "HSE06 and r²SCAN", "the hole's": "DD-r²SCAN and HISS"}, "the_electron's_capture_is": {"inverted": "HSE06, DD-r²SCAN, HISS and r²SCAN"}, "the_hole's_capture_is": {"inverted": "HSE06, DD-r²SCAN and HISS", "not inverted": "r²SCAN"}, "range_of_λ_among_the_hybrids_as_percent_of_its_mean": 11}, "atoms_in_HSE06": {"orbital_that_takes_the_carrier": "By Löwdin's projections at x = 0.5 and one k-point, which can make like atoms differ, it has 54% on Pd1 (mostly d), 18% on O1 (mostly p) and 16% on O2 (mostly p), and 1% on the half of the atoms that is furthest from the defect.", "bonds_and_near_distances_that_change_most_Å_from_+1_to_0": ["O1–O2 3.36 → 3.76", "O1–O4 3.30 → 3.42", "O1–O3 3.36 → 3.47", "O1–Pd1 2.035 → 2.138", "O2–Pd1 2.035 → 2.132", "O3–Pd1 2.035 → 2.123", "O4–Pd1 2.055 → 2.136", "O1–Zn2 2.007 → 1.928", "Zn1–O2 2.007 → 1.929"], "columns": "atom | place at x = 0, in Å from the defect's middle | move to x = 1, in Å | moments at x = 0 and 1, in μB | Bader charges likewise", "nearest_atoms": ["Pd1 | 0.00 0.00 0.00 | -0.12 -0.07 -0.08 | 1.67 1.38 | 1.21 0.97", "O1 | -1.68 0.97 -0.61 | -0.13 0.16 -0.02 | 0.29 0.09 | -1.15 -1.25", "O2 | 0.00 -1.94 -0.62 | 0.08 -0.18 -0.01 | 0.29 0.10 | -1.15 -1.25", "O3 | 1.68 0.97 -0.61 | -0.02 -0.01 0.01 | 0.29 0.16 | -1.15 -1.22", "O4 | 0.00 0.00 2.06 | -0.01 -0.01 -0.01 | 0.27 0.15 | -1.16 -1.22", "Zn1 | 1.66 -2.84 0.05 | 0.04 -0.04 0.02 | 0.01 0.00 | 1.31 1.31", "Zn2 | -1.63 2.87 0.05 | -0.02 0.06 0.02 | 0.01 0.00 | 1.31 1.31"]}, "curves_in_HSE06": {"columns": "x | Q in u½Å | the cell's energy in eV above its own minimum, of Pd_Zn(+1) | of Pd_Zn(0). Brackets mark a point that the curve leaves out, as one charge's electrons are changing their state there or before it, and a dash one that wasn't obtained.", "points": ["-2.15 | -6.07 | 2.599 | –", "-1.57 | -4.42 | 1.394 | –", "-1.02 | -2.88 | 0.597 | –", "-0.50 | -1.40 | 0.141 | (1.192)", "0.00 | 0.00 | 0.000 | 0.608", "0.25 | 0.70 | 0.036 | 0.347", "0.50 | 1.41 | 0.142 | 0.154", "0.75 | 2.11 | 0.316 | 0.039", "1.00 | 2.82 | 0.554 | 0.000", "1.48 | 4.16 | 1.165 | 0.138", "2.00 | 5.63 | (1.910) | 0.590", "2.55 | 7.19 | – | 1.383", "3.16 | 8.91 | – | 2.575"]}, "host_crystal": {"primitive_cell_Å": ["3.2354 0.0000 0.0000", "-1.6177 2.8020 0.0000", "0.0000 0.0000 5.2115"], "supercell_matrix": [[2, 4, -1], [1, -3, -1], [-4, -3, -1]], "nearest_image_Å": 12.4, "means_over_directions_in_r²SCAN": {"optical_permittivity": 4.36, "static_permittivity": 9.08, "mean_longitudinal_optical_phonon_meV": 70}, "masses_of_one_band_and_valley_in_HSE06": {"electron": {"density_of_states": 0.25, "harmonic_mean": 0.25}, "hole": {"density_of_states": 1.7, "harmonic_mean": 0.7}}}, "run_times": ["HSE06 relaxation and search for lower electronic states in our DFT code, 3 runs (140 atoms): 19 to 37 s each on one H200.", "HSE06 in our DFT code: both charges' relaxations, the points of both curves, and the searches for lower electronic states (140 atoms): 196 s on one H200.", "HSE06 relaxation of the perfect supercell, and band edges in the primitive cell, in our DFT code (140 atoms): 13 s on one H200.", "HSE06 electron–phonon couplings with the band edges in our DFT code (140 atoms): 77 s on one H200.", "DD-r²SCAN in our DFT code: both charges' relaxations, the points of both curves, and the searches for lower electronic states (140 atoms): 278 s on one H200.", "DD-r²SCAN relaxation of the perfect supercell, and band edges in the primitive cell, in our DFT code (140 atoms): 17 s on one H200.", "HISS in our DFT code: both charges' relaxations, the points of both curves, and the searches for lower electronic states (140 atoms): 263 s on one H200.", "HISS relaxation of the perfect supercell, and band edges in the primitive cell, in our DFT code (140 atoms): 26 s on one H200.", "r²SCAN in our DFT code: both charges' relaxations, the points of both curves, and the searches for lower electronic states (140 atoms): 1,053 s on 32 vCPUs (AMD EPYC).", "r²SCAN relaxation of the perfect supercell, and band edges in the primitive cell, in our DFT code (140 atoms): 12 s on 32 vCPUs (AMD EPYC)."]}